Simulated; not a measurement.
{"formula": "FeI2", "space_group": "P-3m1", "property": "a calculation that gave no result", "of": "relaxed structure and ground state", "method": {"name": "vdW-DF2", "program": "VASP 6.6.1", "in_general": "The crystal is relaxed with density functional theory in VASP, a plane-wave PAW code, using vdW-DF2, a nonlocal van der Waals functional, with spin. DFT starts from a learned potential's guess (PET-MAD or PET-OMat) where that lies near the starting structure, and from the starting structure too where the guess goes far. A few collinear magnetic orders are tried wherever a moment survives, and the relaxation keeps the starting symmetry unless such an order lowers it. All this is at 0 K, for perfectly ordered crystals, without zero-point energy, spin–orbit coupling or a Hubbard U. VASP gives the energies, forces and stresses, and our own optimiser moves the atoms and the cell, with the stress corrected for the finite cutoff."}, "notes": ["Its times may leave out other runs that it had begun."], "structure": {"relaxed_in": null, "starting_structure": "a calculated one from the Materials Project", "before_relaxation": {"space_group": "P-3m1", "cell": {"a": 4.038, "c": 7.041}, "sites": [["Fe", "1a", 0, 0, 0], ["I", "2d", "1/3", "2/3", 0.2272]]}}, "notes_on_the_results": {"notes": ["The electrons settled in another state when the bands were calculated."]}, "run_times": {"this_calculation": ["VASP, vdW-DF2 single point, 19 runs (light settings): from 19 s (3 atoms, 196 k-points) to 16 min (6 atoms, 72 k-points, spin-polarised) on 16 vCPUs, summing to 57 min.", "The learned potential PET-OMat, finite-difference Hessian to precondition DFT's relaxation, 5 runs: from 9 s to 11 s (both of those: 6 atoms) on 4 vCPUs (AMD EPYC), summing to 51 s.", "VASP, vdW-DF2 relaxation, 5 runs (spin-polarised): from 3.5 min (3 atoms, 240 k-points, 5 steps) to 20 min (6 atoms, 48 k-points, 9 steps) on 16 vCPUs, summing to 48 min.", "VASP, vdW-DF2 single point with band energies, 3 runs (6 atoms, 90 k-points, bands at 156 k-points, spin-polarised): 4.8 to 5.3 min each on 16 vCPUs, summing to 15 min.", "Together these used 32 vCPU-hours."]}}